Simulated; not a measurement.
{"formula": "AgCu2AlSe4", "space_group": "I-42m", "property": "orbital make-up of the electronic states", "method": {"name": "r²SCAN, with Löwdin's projections of the states", "program": "our DFT code", "known_error": "In our tests on 61 crystals, our DFT code and VASP agreed within 0.05 eV on a centre and 1 point on a share nine times in ten, but another choice of orbitals often changes a share by 10 to 60% of itself, and typically moves a centre by 0.1 eV, or by 0.3 for an early metal's d and 0.7 for a metal's p."}, "notes": ["Our DFT code projects the states on free atoms' orbitals, made orthogonal by Löwdin's method, and our own script averages over energy, so counts and shares are approximate.", "A shell's centre is the mean energy of the middle 80% of its filled states, over all its element's atoms, and its marks are the means around their 10% and 90% points. Its count includes its share of the bonds, so a formally empty shell has one too.", "Energies are from the Fermi level, and states are counted down to −12 eV, or −17 for Al 3p and Se 4p. A shell may have gaps between its marks, so its centre is a mean and needn't be a level. Weight in a distant band can pull a mark far out, and the centre too.", "Densities of states are of both spins, and are converged to about 5%, except beside narrow peaks and in dips. Those at the Fermi level are averaged over about 0.1 eV, so beside a steep edge they take in its tail.", "The rest of the states lies in shells that aren't named, such as most elements' outer s, or in no orbital, as between the atoms. Most metals' empty p shells aren't projected on, so their neighbours' counts and shares take in part of that weight.", "These states are calculated without spin–orbit coupling, which would split Se 4p."], "values": {"filled_shells": {"Ag 4d": {"electrons_per_atom": 9.7, "centre_eV": -3.78, "lower_mark_eV": -4.8, "upper_mark_eV": -1.9}, "Cu 3d": {"electrons_per_atom": 9.6, "centre_eV": -2.26, "lower_mark_eV": -3.7, "upper_mark_eV": -0.9}, "Al 3p": {"electrons_per_atom": 1.7, "centre_eV": null, "lower_mark_eV": null, "upper_mark_eV": -1.3}, "Se 4p": {"electrons_per_atom": 4.7, "centre_eV": -3.09, "lower_mark_eV": -5.2, "upper_mark_eV": -0.6}}, "states_at_the_fermi_level_per_eV_per_atom": 0.8, "mean_states_per_eV_per_atom_in_ranges_from_the_fermi_level": {"−1.5 to 0 eV": 0.89, "−0.3 to 0 eV": 0.67, "0 to 0.3 eV": 0.68, "0 to 1.5 eV": 0.17}, "shares_at_the_fermi_level_percent": {"Se 4p": 62, "Cu 3d": 26, "Ag 4d": 7, "Al 3p": 1, "the rest": 4}, "states_at_the_fermi_level_per_eV_per_atom_of_its_element": {"Ag 4d": 0.43, "Cu 3d": 0.84, "Al 3p": 0.068, "Se 4p": 1.0}}, "structure": {"cell": {"a": 5.727, "c": 10.889}, "sites": [["Ag", "2a", 0, 0, 0], ["Cu", "4d", 0, 0.5, 0.25], ["Al", "2b", 0, 0, 0.5], ["Se", "8i", 0.2354, 0.2354, 0.3664]], "relaxed_in": "r²SCAN", "starting_structure": "a calculated one from the Alexandria database"}, "ground_state": {"method": "r²SCAN", "program": "our DFT code", "energy_above_hull_meV_per_atom": 47, "magnetic_order": "none"}, "notes_on_the_results": {"notes": ["Part of Al 3p lies far down, among the s bands, which pull its lower mark down to −13.3 eV, and can pull its centre too, which comes out at −6.27 eV, so neither is given as a value.", "Within 1.5 eV of the Fermi level the density of states, per eV and atom and averaged over about 0.1 eV, is highest (1.28) at −1.20 eV. It stays above half of that from −2.63 to −0.18 eV, which reaches beyond those 1.5 eV. Within 1.5 eV of the Fermi level it is lowest (0.000) at the upper end of that range."]}, "run_times": {"this_property": ["Our DFT code, r²SCAN single point with density of states (8 atoms, 7×7×7 k-mesh, 13×13×13 k-mesh for the density of states): 28 s on 16 vCPUs (AMD EPYC)."]}}